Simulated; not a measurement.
{"film": "fluorosilicate glass (SiOF) with 7% F", "guest": "Tl", "method": "Plane-wave PAW DFT in our DFT code, at Γ, in fixed periodic cells with one added atom of the guest. Many starts were proposed by a learned potential, and r²SCAN found every structure here, with a cutoff of 330 eV, coarse grids and a held total spin. Energies are single points at those structures, with a free spin and the program's search for lower electronic states, in r²SCAN, r²SCAN+rVV10 and PBEsol at 570 eV, and in HSE06 and DD-PBE0 at 510 eV. (The cutoffs are smooth, and the program's warnings quote their upper ends, 10% higher.) Another method may prefer another site, spin or path than r²SCAN's. DD-PBE0 is PBE0 with 1/ε∞ of exact exchange, here 0.48. A full shell with a wide gap was tested for a magnetic state only in r²SCAN. There is no spin–orbit coupling, and no thermal or zero-point term. A cell's highest filled and lowest empty Kohn–Sham levels are given where they lie at the guest, shifted for its images, which can put them outside the gap.", "cells": "The film is modelled by 5 periodic cells, with no surface, which were chosen from 12 for a low energy and a wide gap. Each was built from chosen groups, with no dangling bond, by Wooten, Winer and Weaire's bond switching on our own rough springs, at a chosen 2.1 g/cm³, so its chemistry is assumed, and a deposited film has more defects. The learned potential PET-MAD-S 1.6 then relaxed each, with or without a brief anneal, and kept whichever of 50 or more local disturbances lowered it, and r²SCAN+rVV10 relaxed it to zero stress. This record uses 3 of them.", "check_against_measurements": "We found no measured energy of solution or charge level to check these against. Ten ions' bonds in silica, two silicate glasses and As₂Se₃ were a mean of 3.7% from those in X-ray absorption, and mostly too long, which missed our mark of 3%. The measured ions have compensating charges nearby, which these lack, and six are in a glass of another composition.", "known_errors": "Cells scatter by a median 0.14 eV, and in 10 trials another seed's first search moved the stablest energy by a mean of 0.15 eV (each about 6% of a typical one), and at worst by 0.65 eV. In cells four times as large, 9 energies at charge +1 moved by a mean of 0.02 eV (about 1%), 16 at +2 by 0.10 eV (2%), and 10 at higher charges by 0.25 eV (5%), and at worst by 0.53 eV. About a tenth of charged sites have a potential that is centred away from the guest, and can be further off. VASP's r²SCAN, at the same structures, differed from 21 energies of solution by a mean of 0.04 eV (1.5%). A search twice as hard found a site over 0.1 eV lower for 16 of 81 charges, and ended that much higher for 3. Real films have rarer and deeper sites, and other defects, than a few small cells do, and their density may differ.", "film_alone": {"atoms_in_a_cell": {"Si": 36, "F": 8, "O": 68}, "density_g_per_cm3": 2.2, "r²SCAN_permittivity_at_Γ_as_a_median_of_three_cells": {"static": 3.58, "optical": 2.07}, "gap_at_Γ_eV": {"r²SCAN": 6.57, "r²SCAN+rVV10": 6.45, "PBEsol": 5.86, "HSE06": 7.68, "DD-PBE0": 10.86}}, "definitions": "An energy of solution is that of moving one atom from its own crystal (hcp Tl, relaxed in each semilocal method on a dense mesh), or from the vacuum, to the lowest site found in a cell. Any electrons go to or from the middle of that method's gap. A real contact sets another Fermi level, and each eV higher adds the charge × 1 eV, so a negative energy needn't mean that the metal dissolves. A charge is the whole cell's, and needn't be the guest's oxidation state. Its images are corrected by Kumagai and Oba's scheme. Charges from 0 to +3 were tried. A learned potential relaxed over 100 starts in a cell, in its voids and its bonds, and at each charge r²SCAN relaxed the lowest few and some others. The guest replaces no atom, so a slow reaction with the film could end lower. A charge has values only if r²SCAN leaves no loose electron, hole or spin in the film in at least half of the cells, though the film's own bonds may take up or give a pair of electrons. A level under 0 or over the gap lies in a band. Two of the film's atoms count as bonded up to 0.33 Å over their covalent radii's sum, unless both are Si, Ge, B or P and they share two or more N, O or C neighbours. A bond is listed as broken or made only if their distance also changes by over 0.5 Å, and a metal's contacts with metals, Si or Ge aren't listed.", "stablest_charge_at_mid-gap": {"r²SCAN": "+1", "r²SCAN+rVV10": "+1", "PBEsol": "+1", "HSE06": "+1", "DD-PBE0": "+1"}, "its_mean_energy_of_solution_eV": {"from_its_crystal": {"r²SCAN": -0.22, "r²SCAN+rVV10": -0.35, "PBEsol": 0.07}, "from_the_free_atom": {"r²SCAN": -2.31, "r²SCAN+rVV10": -2.71, "PBEsol": -2.32, "HSE06": -2.34, "DD-PBE0": -2.68}}, "references'_moments_μB": {"the_free_atom": 1.0}, "mean_charge_levels_over_the_valence_edge_eV": {"r²SCAN": {"+3/+1": -1.74, "+1/0": 5.34}, "r²SCAN+rVV10": {"+3/+1": -1.71, "+1/0": 5.29}, "PBEsol": {"+3/+1": -1.77, "+1/0": 5.06}, "HSE06": {"+3/+1": -0.99, "+1/0": 6.3}, "DD-PBE0": {"+3/+1": 0.88, "+1/0": 8.23}}, "methods_agree_on": {"the_stablest_charge": true, "the_sign_from_its_crystal": false, "the_sign_from_the_free_atom": true}, "by_charge": {"0": {"mean_from_its_crystal_eV": {"r²SCAN": 1.83, "r²SCAN+rVV10": 1.71, "PBEsol": 2.19}, "mean_from_the_free_atom_eV": {"r²SCAN": -0.25, "r²SCAN+rVV10": -0.64, "PBEsol": -0.19, "HSE06": 0.11, "DD-PBE0": 0.12}, "r²SCAN_lowest_sites": {"cell 1": {"from_its_crystal_eV": 1.84, "film's_bonds_changed": "none", "neighbours_Å": "none (the nearest is F at 2.89)", "guest's_Bader_charge_e": 0.2, "cell's_moment_μB": 1.0, "guest's_Hirshfeld_moment_μB": 0.62, "highest_filled_level": {"over_the_film's_valence_edge_eV": 6.08, "share_on_the_guest": 0.57}, "atoms_within_3.6_Å_of_the_guest_xyz": "F 0.03 2.69 -1.04; O -0.65 -2.92 -0.72; O -2.51 0.10 1.81; F 0.51 0.24 -3.15; O -1.10 -2.05 2.28; O -2.09 -1.51 -2.45"}, "cell 2": {"from_its_crystal_eV": 1.89, "film's_bonds_changed": "none", "neighbours_Å": "none (the nearest is F at 2.89)", "guest's_Bader_charge_e": 0.16, "cell's_moment_μB": 1.0, "guest's_Hirshfeld_moment_μB": 0.64, "highest_filled_level": {"over_the_film's_valence_edge_eV": 5.95, "share_on_the_guest": 0.6}, "atoms_within_3.6_Å_of_the_guest_xyz": "F 0.81 2.21 -1.69; O -1.79 0.15 -2.33; O 2.53 -0.53 1.64; O -2.04 -2.10 -0.97; O 2.27 2.03 1.46; O 0.85 -2.45 2.19; Si -1.98 -1.46 -2.45"}, "cell 3": {"from_its_crystal_eV": 1.76, "film's_bonds_changed": "none", "neighbours_Å": "none (the nearest is O at 2.98)", "guest's_Bader_charge_e": 0.14, "cell's_moment_μB": 1.0, "guest's_Hirshfeld_moment_μB": 0.68, "highest_filled_level": {"over_the_film's_valence_edge_eV": 5.77, "share_on_the_guest": 0.65}, "atoms_within_3.6_Å_of_the_guest_xyz": "O 1.92 2.28 -0.16; O -2.28 -1.91 0.43; F -0.08 -3.17 0.67; O -0.50 3.24 -0.22; O 2.85 -1.38 1.70"}}}, "+1": {"mean_from_its_crystal_eV": {"r²SCAN": -0.22, "r²SCAN+rVV10": -0.35, "PBEsol": 0.07}, "mean_from_the_free_atom_eV": {"r²SCAN": -2.31, "r²SCAN+rVV10": -2.71, "PBEsol": -2.32, "HSE06": -2.34, "DD-PBE0": -2.68}, "r²SCAN_lowest_sites": {"cell 1": {"from_its_crystal_eV": -0.29, "charge_correction_in_that_eV": 0.46, "film's_bonds_changed": "none", "neighbours_Å": "none (the nearest is F at 2.80)", "guest's_Bader_charge_e": 0.92, "cell's_moment_μB": 0, "lowest_empty_level": {"over_the_film's_valence_edge_eV": 4.93, "share_on_the_guest": 0.6}, "atoms_within_3.6_Å_of_the_guest_xyz": "F -0.07 2.72 -0.67; F 0.44 0.33 -2.79; O -0.58 -2.81 -0.32; O -1.99 -1.33 -1.92; O -2.32 0.20 2.04; O -0.97 -1.94 2.66; O 3.16 1.32 -1.09"}, "cell 2": {"from_its_crystal_eV": -0.29, "charge_correction_in_that_eV": 0.47, "film's_bonds_changed": "none", "neighbours_Å": "none (the nearest is F at 2.86)", "guest's_Bader_charge_e": 0.91, "cell's_moment_μB": 0, "lowest_empty_level": {"over_the_film's_valence_edge_eV": 5.16, "share_on_the_guest": 0.57}, "atoms_within_3.6_Å_of_the_guest_xyz": "F 2.21 -1.69 0.66; F 0.27 -1.22 2.58; O -1.17 -2.64 -0.31; O -1.34 2.25 1.34; O -3.22 0.10 0.19; O -0.22 -1.88 -2.62; O 0.47 3.48 -0.12; Si -0.40 -3.15 -1.66"}, "cell 3": {"from_its_crystal_eV": -0.09, "charge_correction_in_that_eV": 0.45, "film's_bonds_changed": "none", "neighbours_Å": "none (the nearest is O at 2.77)", "guest's_Bader_charge_e": 0.89, "cell's_moment_μB": 0, "lowest_empty_level": {"over_the_film's_valence_edge_eV": 5.06, "share_on_the_guest": 0.57}, "atoms_within_3.6_Å_of_the_guest_xyz": "O 1.12 -1.45 2.08; O 1.14 -0.16 -2.54; O -2.47 0.86 -1.44; O -0.92 1.75 2.29; O 1.79 -2.61 -0.08; O 0.98 2.98 0.85; O -2.28 -1.78 -1.84; O 3.30 0.46 -1.09; Si -2.51 -0.34 -2.55"}}}, "+3": {"mean_from_its_crystal_eV": {"r²SCAN": 9.83, "r²SCAN+rVV10": 9.5, "PBEsol": 9.46}, "mean_from_the_free_atom_eV": {"r²SCAN": 7.75, "r²SCAN+rVV10": 7.15, "PBEsol": 7.08, "HSE06": 7.33, "DD-PBE0": 6.42}, "r²SCAN_lowest_sites": {"cell 1": {"from_its_crystal_eV": 9.86, "charge_correction_in_that_eV": 3.72, "film's_bonds_changed": "none", "neighbours_Å": "O 2.09, O 2.12, O 2.31, F 2.36, O 2.48", "guest's_Bader_charge_e": 1.8, "cell's_moment_μB": 0, "lowest_empty_level": {"over_the_film's_valence_edge_eV": -1.78, "share_on_the_guest": 0.44}, "atoms_within_3.6_Å_of_the_guest_xyz": "O -1.41 1.50 -0.36; O 1.03 -1.85 -0.07; O -1.03 -1.61 1.30; F 1.16 0.42 2.01; O -1.54 -0.50 -1.88; Si -0.12 -2.89 0.77; Si -2.13 1.05 -1.87; Si 2.76 -2.01 -0.31; Si -2.07 2.60 0.85; O 3.07 -0.92 -1.43; F 1.71 1.82 -2.50"}, "cell 2": {"from_its_crystal_eV": 9.98, "charge_correction_in_that_eV": 3.83, "film's_bonds_changed": "none", "neighbours_Å": "O 2.22, O 2.30, F 2.31, O 2.40, F 2.41, O 2.46, O 2.50", "guest's_Bader_charge_e": 1.8, "cell's_moment_μB": 0, "lowest_empty_level": {"over_the_film's_valence_edge_eV": -1.7, "share_on_the_guest": 0.41}, "atoms_within_3.6_Å_of_the_guest_xyz": "O -0.45 -1.38 1.68; O 1.60 1.41 -0.88; F -0.95 1.92 0.86; O 0.54 -2.30 -0.41; F -0.83 -0.42 -2.22; O 2.33 -0.39 0.66; O -2.45 -0.17 -0.46; Si 2.75 0.16 -0.85; O 2.17 -0.94 -1.86; Si -0.01 -2.91 1.03; Si -2.35 0.17 -2.08; O -1.05 0.77 3.06; Si 1.55 -2.46 -1.76; Si -1.93 1.79 2.18; Si -0.79 -0.81 3.28"}, "cell 3": {"from_its_crystal_eV": 9.65, "charge_correction_in_that_eV": 3.79, "film's_bonds_changed": "none", "neighbours_Å": "O 2.29, O 2.32, O 2.33, O 2.35, O 2.42, O 2.42, O 2.45", "guest's_Bader_charge_e": 1.76, "cell's_moment_μB": 0, "lowest_empty_level": {"over_the_film's_valence_edge_eV": -1.28, "share_on_the_guest": 0.41}, "atoms_within_3.6_Å_of_the_guest_xyz": "O 2.19 0.66 0.15; O -1.92 1.26 0.32; O -0.72 -2.07 0.81; O -0.66 0.44 2.22; O 0.55 0.77 -2.23; O 1.63 -1.78 0.22; O -1.34 -0.76 -1.91; Si -2.28 0.58 1.81; Si 2.84 -0.82 -0.35; O 0.90 2.86 0.40; Si -1.02 0.61 -2.79; Si 0.69 -2.97 0.90; Si 2.41 2.28 0.58; O -2.89 -0.86 1.52; O 2.67 -0.79 -1.95; Si -2.40 -2.27 0.90; O -1.93 1.78 -2.21; Si -2.28 2.47 -0.79; Si 1.99 0.29 -2.94"}}}}, "charges_with_no_value": {"+2": "In r²SCAN a hole lies in the film, or in a new bond between its anions, in most or all of the cells."}, "run_times": ["the guest's starting places, by geometry alone, 3 runs: 13 to 28 s each on 4 vCPUs (AMD EPYC, Intel Xeon).", "relaxations with a learned potential, and not DFT, 24 runs (113 atoms): 5 to 30 s each on one shared H100.", "relaxations at each charge, in r²SCAN at the searches' cutoff, in our DFT code, 3 runs (113 atoms): 1,353 to 3,308 s each on 8 vCPUs (AMD EPYC, Intel Xeon).", "single points in r²SCAN, then r²SCAN+rVV10, then PBEsol, with the search for lower states, in our DFT code, 12 runs (112 to 113 atoms): 63 to 285 s each on 8 vCPUs (AMD EPYC, AMD EPYC 9755, Intel Xeon).", "single points in HSE06, then DD-PBE0, with the search for lower states, in our DFT code, 3 runs (112 atoms): 13 to 17 s each on one H200.", "single points in HSE06, then DD-PBE0, with the search for lower states, in our DFT code, 9 runs (113 atoms): 15 to 36 s each on one H100.", "relaxations of the film with the guest taken out, in r²SCAN at the searches' cutoff, in our DFT code, 3 runs (112 atoms): 164 to 444 s each on 4 vCPUs (AMD EPYC 9755, Intel Xeon).", "the free atom in r²SCAN, in our DFT code (1 atoms): 1,729 s on 8 vCPUs (Intel Xeon).", "the free atom in r²SCAN+rVV10, in our DFT code (1 atoms): 663 s on 8 vCPUs (AMD EPYC).", "the free atom in PBEsol, in our DFT code (1 atoms): 1,357 s on 8 vCPUs (Intel Xeon).", "the free atom in HSE06, in our DFT code (1 atoms): 475 s on 8 vCPUs (Intel Xeon).", "the free atom in DD-PBE0, in our DFT code (1 atoms): 707 s on 8 vCPUs (Intel Xeon).", "the guest's own crystal, relaxed in r²SCAN, in our DFT code (2 atoms): 27 s on 8 vCPUs (AMD EPYC).", "the guest's own crystal, relaxed in r²SCAN+rVV10, in our DFT code (2 atoms): 35 s on 8 vCPUs (Intel Xeon).", "the guest's own crystal, relaxed in PBEsol, in our DFT code (2 atoms): 21 s on 8 vCPUs (Intel Xeon)."]}